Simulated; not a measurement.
{"formula": "LiEuErS3", "space_group": "C2/m", "property": "magnetic ground state among collinear orders", "method": {"name": "r²SCAN", "program": "our DFT code", "known_error": "On compounds whose moments are Eu's in our tests, it told rightly whether a magnet has a net moment or is an antiferromagnet in 40 of 65, gave a net moment to 25 of the 51 antiferromagnets, and gave moments to all 6 that have no magnetic order. Its competing phases and elements may have used any of our builds. Put on one zero, their energies agreed within 0.13 meV per atom in nine of ten, but about one magnetic run in fifty ended in another state."}, "notes": ["The moments are spins alone, and a site's is that within a sphere whose radius is about 0.4 of its atom's shortest bond.", "A label such as S1 counts that element's sites, in the structure's order.", "Er is calculated as trivalent, with its 4f electrons held in the core, so their moment and levels are left out. Its PAW file is pslibrary's, regenerated with an added f projector that was set by agreement with VASP.", "r²SCAN can make the volume of a compound of divalent Eu 5% too small.", "r²SCAN can choose the wrong magnetic order in a metal."], "caution": "Some of these results are doubtful; see the notes after them.", "values": {"magnetic_order_without_the_4f_moments_of_Er": "antiferromagnetic", "kind_of_order_is_decided_in_this_method": false, "net_moment_without_the_4f_moments_of_Er_μB_per_formula_unit": 0.0, "site_moments_without_the_4f_moments_of_Er_μB": {"Eu": [6.78, -6.78], "S1": [0.05, -0.05]}, "list_of_orders": [{"order": "the ground state's order (spins opposed in none of the Eu–Eu pairs at 4.37 Å, none at 4.67 Å, none at 5.85 Å and all at 7.45 Å)", "energy_meV_per_magnetic_atom": -2.0}, {"order": "spins opposed in none of the Eu–Eu pairs at 4.37 Å, all at 4.67 Å, none at 5.85 Å and all at 7.45 Å", "energy_meV_per_magnetic_atom": -1.5}, {"order": "spins opposed in none of the Eu–Eu pairs at 4.37 Å, all at 4.67 Å, none at 5.85 Å and none at 7.45 Å", "energy_meV_per_magnetic_atom": -1.0}, {"order": "spins opposed in all of the Eu–Eu pairs at 4.37 Å, none at 4.67 Å, all at 5.85 Å and all at 7.45 Å", "energy_meV_per_magnetic_atom": -0.1}, {"order": "parallel spins", "energy_meV_per_magnetic_atom": 0}]}, "structure": {"cell": {"a": 16.716, "b": 3.894, "c": 8.169, "beta": 104.22}, "sites": [["Li", "4i", 0.0012, 0, 0.6989], ["Eu", "4i", 0.3653, 0, 0.9339], ["Er", "4i", 0.334, 0, 0.4111], ["S", "2a", 0, 0, 0], ["S", "2d", 0, 0.5, 0.5], ["S", "4i", 0.1673, 0, 0.3566], ["S", "4i", 0.1753, 0, 0.8187]], "relaxed_in": "r²SCAN", "starting_structure": "a calculated one from the Open Quantum Materials Database"}, "ground_state": {"method": "r²SCAN", "program": "our DFT code", "energy_above_hull_meV_per_atom": 6}, "notes_on_the_results": {"notes": ["By their coarse meshes of k-points, the list's energies can be several meV off.", "The magnetic order is undecided, since the lowest states are too close to rank with confidence. One of them has a net moment of 7.0 μB per formula unit, and the values are for another. Spins are parallel out to 7.22 Å, and opposed in all of the Eu–Eu pairs at 7.45 Å and in none at 7.79 Å. The spins form (001) layers 1.1 to 6.9 Å apart, two up and two down. The pairs that S bridges at over 140° are Eu–S–Eu at 5.85 Å (180°), all parallel.", "This is the lowest state found from ten collinear starts. The list's distances and energies, per Eu, are from rougher runs with fewer k-points, on the structure relaxed from parallel spins. With the full k-points, and relaxed only where that promised a gain, this state lies 2.0 meV per Eu below parallel spins. Relaxing this order promised next to no gain, so its structure is the one to which the parallel start relaxed. The list leaves out further states, from +0.4 up.", "r²SCAN puts europium's filled 4f states too high, which often closes a gap. In that functional the crystal's electrons nearly fill whole bands, so the real one may well be a semiconductor."]}}